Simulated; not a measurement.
{"formula": "La2Pt4Ge3Bi", "space_group": "P-4m2", "property": "orbital make-up of the electronic states", "method": {"name": "r²SCAN, with Löwdin's projections of the states", "program": "our DFT code", "known_error": "In our tests on 61 crystals, our DFT code and VASP agreed within 0.05 eV on a centre and 1 point on a share nine times in ten, but another choice of orbitals often changes a share by 10 to 60% of itself, and typically moves a centre by 0.1 eV, or by 0.3 for an early metal's d and 0.7 for a metal's p."}, "notes": ["Our DFT code projects the states on free atoms' orbitals, made orthogonal by Löwdin's method, and our own script averages over energy, so counts and shares are approximate.", "A shell's centre is the mean energy of the middle 80% of its filled states, over all its element's atoms, and its marks are the means around their 10% and 90% points. Its count includes its share of the bonds, so a formally empty shell has one too.", "Energies are from the Fermi level, and states are counted down to −12 eV, or −17 for La 5d, Ge 4s, Ge 4p, Bi 6s and Bi 6p. A shell may have gaps between its marks, so its centre is a mean and needn't be a level. Weight in a distant band can pull a mark far out, and the centre too.", "Densities of states are of both spins, and are converged to about 5%, except beside narrow peaks and in dips. Those at the Fermi level are averaged over about 0.1 eV, so beside a steep edge they take in its tail.", "The rest of the states lies in shells that aren't named, such as most elements' outer s, or in no orbital, as between the atoms. Most metals' empty p shells aren't projected on, so their neighbours' counts and shares take in part of that weight.", "The d shell of La is wide enough to take in part of the neighbours' states, so its weight in the filled states and at the Fermi level can be too high.", "The f shell of La is empty in the free atom, so its count is mixed in from other states, and its weight in the filled states and at the Fermi level depends much on the projection.", "These states are calculated without spin–orbit coupling, which would split Bi 6p and Pt 5d."], "values": {"filled_shells": {"La 5d": {"electrons_per_atom": 2.1, "centre_eV": -2.72, "lower_mark_eV": -7.8, "upper_mark_eV": -0.3}, "La 4f": {"electrons_per_atom": 0.2, "centre_eV": -2.15, "lower_mark_eV": -5.1, "upper_mark_eV": -0.2}, "Pt 5d": {"electrons_per_atom": 9.0, "centre_eV": -3.65, "lower_mark_eV": -5.3, "upper_mark_eV": -1.8}, "Ge 4s": {"electrons_per_atom": 1.5, "centre_eV": -8.99, "lower_mark_eV": -10.5, "upper_mark_eV": -2.6}, "Ge 4p": {"electrons_per_atom": 2.8, "centre_eV": -3.72, "lower_mark_eV": -6.1, "upper_mark_eV": -0.6}, "Bi 6s": {"electrons_per_atom": 1.7, "centre_eV": -11.52, "lower_mark_eV": -13.0, "upper_mark_eV": -3.8}, "Bi 6p": {"electrons_per_atom": 3.1, "centre_eV": -4.06, "lower_mark_eV": -7.6, "upper_mark_eV": -0.9}}, "states_at_the_fermi_level_per_eV_per_atom": 0.56, "mean_states_per_eV_per_atom_in_ranges_from_the_fermi_level": {"−1.5 to 0 eV": 0.52, "−0.3 to 0 eV": 0.59, "0 to 0.3 eV": 0.47, "0 to 1.5 eV": 0.39}, "shares_at_the_fermi_level_percent": {"Pt 5d": 27, "Ge 4p": 26, "La 5d": 25, "Bi 6p": 5, "La 4f": 4, "Ge 4s": 3, "Bi 6s": 1, "the rest": 8}, "states_at_the_fermi_level_per_eV_per_atom_of_its_element": {"La 5d": 0.71, "La 4f": 0.11, "Pt 5d": 0.38, "Ge 4s": 0.059, "Ge 4p": 0.49, "Bi 6s": 0.074, "Bi 6p": 0.28}}, "structure": {"cell": {"a": 4.444, "c": 10.569}, "sites": [["La", "2g", 0, 0.5, 0.2336], ["Pt", "1a", 0, 0, 0], ["Pt", "1b", 0.5, 0.5, 0], ["Pt", "2g", 0, 0.5, 0.6497], ["Ge", "1c", 0.5, 0.5, 0.5], ["Ge", "2g", 0, 0.5, 0.8804], ["Bi", "1d", 0, 0, 0.5]], "relaxed_in": "r²SCAN", "starting_structure": "a calculated one from the Alexandria database"}, "ground_state": {"method": "r²SCAN", "program": "our DFT code", "energy_above_hull_meV_per_atom": 91, "magnetic_order": "none"}, "notes_on_the_results": {"notes": ["Within 1.5 eV of the Fermi level the density of states, per eV and atom and averaged over about 0.1 eV, is highest (0.62) at −0.65 eV. Within 1.5 eV of the Fermi level it is lowest (0.21) at +1.15 eV."]}, "run_times": {"this_property": ["Our DFT code, r²SCAN single point with density of states (10 atoms, 256 k-points, 1,575-point k-mesh for the density of states): 28 s on 16 vCPUs (AMD EPYC)."]}}